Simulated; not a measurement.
{"formula": "ZrTiO4", "space_group": "P2_1/c", "property": "band gap", "method": {"name": "HSE06, without phonons or spin–orbit coupling, but for the values that name the coupling", "program": "dft", "known_error": "In our tests on 25 oxides of early transition metals to which it gave 2 to 4 eV, HSE06 missed the measured gap, mostly an edge of absorption, by 0.4 eV on average, and was usually too wide."}, "values": {"band_gap_eV": 3.71, "gap_type": "direct", "valence_top_at": "Γ", "conduction_bottom_at": "Γ", "least_direct_gap_eV": 3.71, "band_gap_with_spin_orbit_eV": 3.71}, "measured": ["Measured on ZrTiO4 (alloy, Pbcn): band gap 3.65 eV (diffuse reflectance at room temperature)."], "structure": {"cell": {"a": 5.624, "b": 4.755, "c": 5.64, "beta": 112.87}, "sites": [["Zr", "2a", 0, 0, 0], ["Ti", "2d", 0.5, 0, 0.5], ["O", "4e", 0.164, 0.1786, 0.3649], ["O", "4e", 0.362, 0.7043, 0.6686]], "relaxed_in": "r²SCAN", "starting_structure": "a calculated one from the Alexandria database"}, "ground_state": {"method": "r²SCAN", "program": "dft", "energy_above_hull_meV_per_atom": 60, "band_gap_eV": 2.55, "magnetic_order": "none"}, "notes_on_the_results": {"notes": ["Spin–orbit coupling doesn't change the gap in r²SCAN on this structure, and so is taken not to change HSE06's.", "The remaining notes are on the crystal's structure and ground state.", "Another structure of this formula, one from Alexandria in space group P2/c, lies 55 meV per atom below the crystal."]}, "run_times": {"this_property": ["HSE06 single point with band energies (12 atoms, 64 k-points, bands at 1 k-point): 43 s on 16 vCPUs (AMD EPYC).", "r²SCAN+SOC single point with band energies (12 atoms, 64 k-points, with a search for the band edges): 2.5 min on 16 vCPUs (AMD EPYC).", "Together these used 51 vCPU-minutes.", "Of these, the runs added for a study of the band edges with spin–orbit coupling used 39 vCPU-minutes."]}}